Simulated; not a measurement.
{"formula": "KIO3", "space_group": "R3", "property": "band gap under pressure", "method": {"name": "r²SCAN, from cells of slightly less and more volume with the shape and atoms relaxed, at 0 K", "program": "dft", "known_error": "In our tests of r²SCAN on nine mostly stiff crystals without moments, the gap's dE/d ln V was on average 1.0 eV from the measured one and its dE/dP 7 meV per GPa, though a soft crystal's error per GPa can be many times that."}, "notes": ["The slopes leave out spin–orbit coupling, which can change them.", "The remaining notes are on the crystal's structure and ground state.", "The gap in r²SCAN is typically 20 to 30% too narrow, by our tests.", "With spin–orbit coupling a gap in r²SCAN is usually too narrow, so it needn't be nearer the real one than the gap without."], "caution": "Some of these results are doubtful; see the notes after them.", "structure": {"cell": {"a": 12.571, "c": 7.798}, "sites": [["K", "3a", 0, 0, 0], ["K", "9b", 0.0098, 0.5204, 0.0014], ["I", "3a", 0, 0, 0.5081], ["I", "9b", 0.157, 0.334, 0.8366], ["O", "9b", 0.0364, 0.8944, 0.6172], ["O", "9b", 0.0484, 0.7749, 0.9861], ["O", "9b", 0.0839, 0.4157, 0.5743], ["O", "9b", 0.1844, 0.0585, 0.2701]], "relaxed_in": "r²SCAN", "starting_structure": "a calculated one from the Materials Project"}, "values": {"gap_slope_with_pressure_meV_per_GPa": -145, "gap_slope_with_log_volume_eV": 3.99, "least_direct_gap_slope_with_log_volume_eV": 3.99, "hydrostatic_bulk_modulus_GPa": 27.5}, "ground_state": {"method": "r²SCAN", "program": "dft", "energy_above_hull_meV_per_atom": 0, "band_gap_eV": 3.37, "band_gap_with_spin_orbit_eV": 3.15, "magnetic_order": "none"}, "notes_on_the_results": {"notes": ["With 2% less and more volume (steps of 0.02 in ln V), and the shape and atoms relaxed, the pressure changes by +0.59 and −0.51 GPa, which is a bulk modulus of 27.5 GPa. Each 1% of volume changes a by 0.26% and c by 0.49%.", "The r²SCAN gap changes by −80 meV when squeezed and by +79 meV when stretched, so dE/d ln V is 3.99 eV and dE/dP is −145.3 meV per GPa.", "The gap stays direct, so the least direct gap has nearly the same slope.", "Its elastic constants didn't settle whether the structure is mechanically stable, and these results are for it with its symmetry kept."]}, "run_times": {"this_property": ["r²SCAN relaxation in a fixed cell, 5 runs (20 atoms, 5×5×5 k-mesh): from 21 s (4 steps) to 34 s (5 steps) on 16 vCPUs, summing to 2.1 min.", "r²SCAN single point with band energies, 3 runs (20 atoms, 3×3×3 k-mesh, bands at 15 k-points): 18 to 23 s each on 4 vCPUs (AMD EPYC), summing to 62 s.", "Together these used 37 vCPU-minutes."]}}